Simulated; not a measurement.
{"formula": "Sc5Ni4Ag", "space_group": "P4/mmm", "property": "electric field gradients and quadrupole couplings", "method": {"name": "r²SCAN", "program": "our DFT code", "known_error": "In our tests on 74 crystals, 83 quadrupole couplings of various elements lay typically 10% from the measured ones, and within 25% four times in five, though small ones can be far off."}, "notes": ["The gradients are for atoms at rest. Vzz is the tensor's principal value of largest size. A coupling is the size of eQVzz/h, for the isotope's tabulated quadrupole moment Q (Stone, IAEA, INDC(NDS)-0833, 2021). A site's number counts its element's sites in the structure's order."], "caution": "Some of these results are doubtful; see the notes after them.", "structure": {"cell": {"a": 3.172, "c": 16.322}, "sites": [["Sc", "1a", 0, 0, 0], ["Sc", "2g", 0, 0, 0.1909], ["Sc", "2g", 0, 0, 0.3809], ["Ni", "2h", 0.5, 0.5, 0.0952], ["Ni", "2h", 0.5, 0.5, 0.2875], ["Ag", "1d", 0.5, 0.5, 0.5]], "relaxed_in": "r²SCAN", "starting_structure": "a calculated one from the Alexandria database"}, "values": {"sites": {"Sc1": {"Vzz_1e21_V_per_m2": 0.51, "asymmetry": 0.0, "Vzz_axis": "along c", "isotope": "45Sc", "quadrupole_coupling_size_MHz": 2.74, "highest_NQR_line_MHz": 0.587}, "Sc2": {"Vzz_1e21_V_per_m2": 0.37, "asymmetry": 0.0, "Vzz_axis": "along c", "isotope": "45Sc", "quadrupole_coupling_size_MHz": 1.96, "highest_NQR_line_MHz": 0.421}, "Sc3": {"Vzz_1e21_V_per_m2": -0.09, "asymmetry": 0.0, "Vzz_axis": "along c", "isotope": "45Sc", "quadrupole_coupling_size_MHz": 0.488, "highest_NQR_line_MHz": 0.105}, "Ni1": {"Vzz_1e21_V_per_m2": -0.09, "asymmetry": 0.0, "isotope": "61Ni", "quadrupole_coupling_size_MHz": 0.337, "highest_NQR_line_MHz": 0.168}, "Ni2": {"Vzz_1e21_V_per_m2": 0.44, "asymmetry": 0.0, "isotope": "61Ni", "quadrupole_coupling_size_MHz": 1.73, "highest_NQR_line_MHz": 0.863}, "Ag": {"Vzz_1e21_V_per_m2": null}}}, "ground_state": {"method": "r²SCAN", "program": "our DFT code", "energy_above_hull_meV_per_atom": 2, "magnetic_order": "none"}, "notes_on_the_results": {"notes": ["In 10²¹ V/m², Vzz comes out as −0.97 (asymmetry 0.00) at Ag. That isn't given as a value, since it changes much with the k-points.", "At Sc3, a coarser mesh of k-points changes the gradient by 12%.", "The gradient at Ni1 and Ni2 is less sure than the known error says. In our repeats of gradients over 0.3 × 10²¹ V/m² that passed our other checks, our DFT code's and VASP's sizes differed by over a quarter at 17 of 48 sites of Ni and 12 of 44 of Ir, against 4% of all others.", "At Ni1 and Ni2, a coarser mesh of k-points may change the gradient by up to a quarter, or by 0.04 × 10²¹ V/m² where it is small."]}, "run_times": {"this_property": ["Our DFT code, r²SCAN single point with electric field gradients (10 atoms, 2,400 k-points): 16 s on 16 vCPUs (AMD EPYC).", "Our DFT code, r²SCAN single point with electric field gradients (10 atoms, 1,176 k-points): 30 s on 4 vCPUs (AMD EPYC).", "Together these used 6.3 vCPU-minutes."]}}